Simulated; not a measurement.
{"formula": "Y10Si3Sb3", "space_group": "P-62m", "property": "Mössbauer parameters", "of": {"nucleus": "121Sb"}, "method": {"name": "r²SCAN", "program": "dft", "known_error": "In our tests its isomer shifts missed 16 measured ones by 0.5 mm/s on average, and its quadrupole couplings missed 83 measured ones of various elements, three of them Sb's, by 10% in the median."}, "notes": ["The parameters are for atoms at rest. Velocities are for the γ ray of 37.13 keV. The coupling is eQVzz, for the ground level's tabulated quadrupole moment Q of −543 mb (Stone, IAEA, INDC(NDS)-0833, 2021).", "The isomer shift is against InSb, from the density at the nucleus by a straight line that is fitted to the measured shifts of 16 sites. In our tests that line put InSb itself at +0.47 mm/s, and not at zero. How well it ranks similar crystals hasn't been tested.", "Spin–orbit coupling is left out, which can move the gradients at and beside Sb. In our tests it moved some heavy elements' by next to nothing, and Bi's in Bi₂Se₃ by over half."], "structure": {"cell": {"a": 8.709, "c": 6.39}, "sites": [["Y", "3f", 0.2453, 0, 0], ["Y", "3g", 0.7564, 0, 0.5], ["Y", "4h", "1/3", "2/3", 0.24], ["Si", "3f", 0.6118, 0, 0], ["Sb", "3g", 0.3941, 0, 0.5]], "relaxed_in": "r²SCAN", "starting_structure": "a guess, made by putting other elements into another crystal's structure, and relaxing or resizing it with learned potentials"}, "values": {"sites": {"Sb": {"isomer_shift_mm_per_s": 1.65, "quadrupole_coupling_mm_per_s": -4.2, "Vzz_1e21_V_per_m2": 9.58, "asymmetry": 0.25, "Vzz_axis": "along c"}}}, "ground_state": {"method": "r²SCAN", "program": "dft", "energy_above_hull_meV_per_atom": 33, "magnetic_order": "none"}, "notes_on_the_results": {"notes": ["By Löwdin's projections, Sb's valence shell holds 1.46 s and 3.85 p electrons, of which the p orbital along the axis of Vzz holds 1.25 electrons, and the two across it 1.30 each on average. These counts move charge from anions to cations, so they compare only between sites with like neighbours, and to about 0.03 electron. In our tests an imbalance of under 0.2 electron followed the gradient poorly. In a few test crystals an s electron was worth about −19 mm/s of shift, and a p electron +1."]}, "run_times": {"this_property": ["r²SCAN single point with electric field gradients (16 atoms, 640 k-points): 23 s on 16 vCPUs (AMD EPYC).", "r²SCAN single point with electric field gradients (16 atoms, 288 k-points): 49 s on 4 vCPUs (AMD EPYC).", "r²SCAN single point (16 atoms, 288 k-points): 62 s on 4 vCPUs (AMD EPYC).", "Together these used 14 vCPU-minutes."]}}